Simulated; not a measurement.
{"formula": "Pd8AgAl2", "space_group": "Immm", "property": "electric field gradients and quadrupole couplings", "method": {"name": "r²SCAN", "program": "our DFT code", "known_error": "In our tests on 74 crystals, 83 quadrupole couplings of various elements lay typically 10% from the measured ones, and within 25% four times in five, though small ones can be far off."}, "notes": ["The gradients are for atoms at rest. Vzz is the tensor's principal value of largest size. A coupling is the size of eQVzz/h, for the isotope's tabulated quadrupole moment Q (Stone, IAEA, INDC(NDS)-0833, 2021). A site's number counts its element's sites in the structure's order."], "caution": "Some of these results are doubtful; see the notes after them.", "values": {"sites": {"Pd1": {"Vzz_1e21_V_per_m2": -2.0, "asymmetry": 0.28, "isotope": "105Pd", "quadrupole_coupling_size_MHz": 31.9, "highest_NQR_line_MHz": 9.42}, "Pd2": {"Vzz_1e21_V_per_m2": -2.34, "asymmetry": 0.65, "isotope": "105Pd", "quadrupole_coupling_size_MHz": 37.3, "highest_NQR_line_MHz": 10.5}, "Pd3": {"Vzz_1e21_V_per_m2": 3.17, "asymmetry": 0.83, "isotope": "105Pd", "quadrupole_coupling_size_MHz": 50.6, "highest_NQR_line_MHz": 13.8}, "Ag": {"Vzz_1e21_V_per_m2": 1.16, "asymmetry": 0.41}, "Al": {"Vzz_1e21_V_per_m2": -0.99, "asymmetry": 0.44, "Vzz_axis": "along a", "isotope": "27Al", "quadrupole_coupling_size_MHz": 3.5, "highest_NQR_line_MHz": 1.01}}}, "structure": {"cell": {"a": 4.044, "b": 6.896, "c": 11.985}, "sites": [["Pd", "4g", 0, 0.3071, 0], ["Pd", "4i", 0, 0, 0.152], ["Pd", "8l", 0, 0.2164, 0.3394], ["Ag", "2b", 0, 0.5, 0.5], ["Al", "4j", 0.5, 0, 0.3043]], "relaxed_in": "r²SCAN", "starting_structure": "a calculated one from the Alexandria database"}, "ground_state": {"method": "r²SCAN", "program": "our DFT code", "energy_above_hull_meV_per_atom": 47, "magnetic_order": "none"}, "notes_on_the_results": {"notes": ["By Löwdin's projections, Al's p orbital along the axis of Vzz holds 0.71 electrons, and the two across it 0.68 each on average. These counts move charge from anions to cations, so they compare only between sites with like neighbours, and to about 0.03 electron. In our tests an imbalance of under 0.2 electron followed the gradient poorly.", "The gradient at Pd1, Pd2 and Pd3 is what is left of large parts that cancel. In our repeats of gradients over 0.3 × 10²¹ V/m² that passed our other checks, our DFT code's and VASP's sizes differed by over a quarter at 3 of 36 sites of Pd and 12 of 55 of Pt.", "At Pd1, Pd2, Pd3 and Ag, a coarser mesh of k-points may change the gradient by up to a quarter, or by 0.04 × 10²¹ V/m² where it is small.", "Where the asymmetry is near 1, Vzz's sign and axis say little."]}, "run_times": {"this_property": ["Our DFT code, r²SCAN single point with electric field gradients (11 atoms, 1,152 k-points): 11 s on 16 vCPUs (AMD EPYC).", "Our DFT code, r²SCAN single point with electric field gradients (11 atoms, 540 k-points): 41 s on 4 vCPUs (Intel Xeon).", "Our DFT code, r²SCAN single point (11 atoms, 540 k-points): 72 s on 4 vCPUs (Intel Xeon).", "Together these used 10 vCPU-minutes."]}}